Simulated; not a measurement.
{"title": "GeH₄(g) + Cl* → H* + GeH₃Cl(g), at a surface Si atom on Cl-covered Si(001)-2×1, with one Ge atom just under the site", "sort": "exchange with a surface group", "process": "epitaxy on Si from the vapour, or its doping, pretreatment or contamination", "equation": "GeH₄(g) + Cl* → H* + GeH₃Cl(g)", "surface": "Cl-covered Si(001)-2×1, with one Ge atom just under the site: rows of dimers, eight to a cell. Each dangling bond bears Cl. The site is a surface Si atom. In the equation, * marks a group on the surface.", "molecules": ["germane"], "series": [{"series": "exchange with a surface group, as a guest atom changes (reaction: GeH₄(g) + Cl* → H* + GeH₃Cl(g); crystal: Si; face: (001)-2×1; cover of the other sites: Cl; at a surface Si atom)", "what_changes": "a guest atom", "here": "with one Ge atom just under the site"}, {"series": "exchange with a surface group, as the reaction changes (crystal: Si; face: (001)-2×1; cover of the other sites: Cl; a guest atom: with one Ge atom just under the site; at a surface Si atom)", "what_changes": "the reaction", "here": "GeH₄(g) + Cl* → H* + GeH₃Cl(g)"}], "method": {"slab": "The slab has 7 atomic layers, and was built at the bulk's r²SCAN+rVV10 lattice constants. Its lowest two layers are held, as is the underside's ending of H. The top's reconstruction and cover were chosen, and weren't tested against others. For this record DFT relaxed all but the 64 held atoms of the slab's 160 (GeSi₁₁₁H₃₂Cl₁₆), in a periodic cell of 15.37 by 15.37 Å at 90° (2.36 nm²) that is 27.5 Å high.", "dft": "Plane-wave PAW DFT in our DFT code, with a cutoff of 510 eV (around which the plane waves fade out), the single k-point (0.25, 0.25), Gaussian smearing of 0.02 eV and a dipole correction. Each gas is one molecule in a box, at the same cutoff. Structures were converged on r²SCAN+rVV10's own forces, to 0.03 eV/Å unless a doubt says otherwise, by our optimiser, in which a learned potential only chooses the next point. Each energy is then a single point with a search for lower electronic states, magnetic ones included. The values in HSE06-D3(BJ), rev-vdW-DF2, RPBE and ωB97M-V are such single points on r²SCAN+rVV10's structures, and not those methods' own minima or saddles. RPBE has no dispersion term, so can put a state that dispersion binds, as it does a large adsorbed molecule, far too high.", "search": "Paths were searched with the potential PET-MAD (PET-MAD-S 1.6, learned from r²SCAN without spin), with D3(BJ) added. From 1 choice of reacting atoms it relaxed 112 poses with the bonds half made, tried to climb from 17 of them to saddles, and drove the bonds from 10 other starts, and found 17 paths, repeats included. 3 of the lowest paths were then tried in DFT. The record gives one that runs downhill from the gas if there is one, and otherwise the lowest, preferring those without side reactions. Each saddle has a negative curvature in DFT, and was followed down on both sides. A lower path, or another reaction altogether, may exist. Any barrier between the gas and the path's start wasn't searched for in DFT.", "clusters": "A value “on a cluster” is the slab's in ωB97M-V, plus the named method's less ωB97M-V's on H13ClGe2Si3, which is cut from each structure around the reacting atoms, with H on its 9 cut bonds. A gas is its own cluster. Those runs are our DFT code's, all-electron and scalar-relativistic, with the functionals in x2c-TZVPPall with added diffuse functions, and with no counterpoise correction. CCSD(T) is on restricted Hartree–Fock orbitals, with a frozen core and frozen natural orbitals, in x2c-TZVPPall, and MP2 adds the step to x2c-QZVPPall with diffuse functions, without extrapolating. Whatever the cluster leaves out, such as most of a molecule's binding by dispersion, stays the hybrid's. As a test of the cut, the change from r²SCAN+rVV10 to ωB97M-V in the barrier differs by 0.11 eV between cluster and slab, or 7% of that value.", "zero_point_terms": "They are harmonic, from the vibrations of 10 atoms at and around the reacting bonds, with all the others held. Each is for r²SCAN+rVV10's own states, and needn't suit a method whose value is between others.", "warnings": "The optimiser's points go through the program's interface for dynamics, which can warn of a trajectory's energy whenever the search jumps to an unrelated structure. A real change of electronic state at a given structure shows against its single point, and is then listed as a doubt."}, "known_errors": ["This sort of step hasn't been checked against measurements. Where 17 of our saddles' energies from the gas were set against experiments, mostly for small molecules on silicon and metals, r²SCAN+rVV10 was off by 0.38 eV on average (70% of their mean size), and too low in 16. On the same structures the error was 0.30 eV (55%) in rev-vdW-DF2, 0.28 eV (51%) in RPBE.", "In 94 random steps of this kind, a second search with two to four times the tries found a path more than 0.1 eV lower, or one with no barrier, in 6, where barriers averaged 1.0 eV. Six slower ones hadn't ended, and neither search can find a mechanism that wasn't among its routes.", "On our structures, mostly of non-metals, VASP's single points repeated 133 of r²SCAN+rVV10's barriers to 0.008 eV on average (1% of their mean size), and 159 reaction energies to 0.012 eV (1%). A finer k-mesh moved such values by under 0.01 eV on average (under 1%), and by 0.17 eV at most.", "Energies are electronic ones, extrapolated to no smearing, with no zero-point, thermal or entropy terms and no spin–orbit coupling. They hold for this slab and coverage, and the slab's size wasn't varied for this case."], "reacting_bonds": {"site_and_mechanism": "the two bonds swap partners", "bonds_to_form": ["H162–Si11", "Ge161–Cl159"], "bonds_to_break": ["H162–Ge161", "Si11–Cl159"]}, "outcome": "One saddle was found on the path.", "values": [{"quantity": "barrier", "definition": "The energy of the saddle less that of the path's start.", "eV": {"r²SCAN+rVV10": 1.64, "CCSD(T) on a cluster": 1.79, "HSE06-D3(BJ)": 1.59, "rev-vdW-DF2": 1.52, "RPBE": 2.08, "ωB97M-V": 1.69}, "agreement": "The slab's 4 methods with dispersion span 0.17 eV, or 10% of r²SCAN+rVV10's value.", "zero_point_term_to_add_eV": {"r²SCAN+rVV10": 0.0}}, {"quantity": "saddle's energy from the gas", "definition": "The energy of the saddle less that of the reactants apart. It's negative where the saddle lies below the gas's level.", "eV": {"r²SCAN+rVV10": 1.53, "CCSD(T) on a cluster": 1.65, "HSE06-D3(BJ)": 1.43, "rev-vdW-DF2": 1.41, "RPBE": 2.2, "ωB97M-V": 1.56}, "agreement": "The slab's 4 methods with dispersion agree on the sign, and span 0.15 eV, or 10% of r²SCAN+rVV10's value. RPBE, without dispersion, has the same sign as r²SCAN+rVV10.", "zero_point_term_to_add_eV": {"r²SCAN+rVV10": 0.02}}, {"quantity": "reverse barrier", "definition": "The energy of the saddle less that of the path's end.", "eV": {"r²SCAN+rVV10": 1.26, "CCSD(T) on a cluster": 1.54, "HSE06-D3(BJ)": 1.24, "rev-vdW-DF2": 1.13, "RPBE": 1.15, "ωB97M-V": 1.47}, "agreement": "The slab's 4 methods with dispersion span 0.34 eV, or 27% of r²SCAN+rVV10's value.", "zero_point_term_to_add_eV": {"r²SCAN+rVV10": -0.05}}, {"quantity": "largest rise", "definition": "Each method's own largest rise from one state to a later one, between the reactants and the products, among the states that it calculated. In r²SCAN+rVV10 it's from the path's start to the saddle.", "eV": {"r²SCAN+rVV10": 1.64, "CCSD(T) on a cluster": 1.79, "HSE06-D3(BJ)": 1.59, "rev-vdW-DF2": 1.52, "RPBE": 2.2, "ωB97M-V": 1.69}, "agreement": "The slab's 4 methods with dispersion span 0.17 eV, or 10% of r²SCAN+rVV10's value.", "zero_point_term_to_add_eV": {"r²SCAN+rVV10": 0.0}}, {"quantity": "adsorption energy", "definition": "The energy of the path's start less that of the reactants apart. It's negative where the gas binds, before it reacts. Only places near the reacting sites were searched.", "eV": {"r²SCAN+rVV10": -0.11, "CCSD(T) on a cluster": -0.14, "HSE06-D3(BJ)": -0.17, "rev-vdW-DF2": -0.11, "RPBE": 0.12, "ωB97M-V": -0.14}, "agreement": "The slab's 4 methods with dispersion agree on the sign, and span 0.06 eV, or 55% of r²SCAN+rVV10's value. RPBE, without dispersion, has the opposite sign to r²SCAN+rVV10.", "zero_point_term_to_add_eV": {"r²SCAN+rVV10": 0.02}}, {"quantity": "reaction energy", "definition": "The energy of the products apart less that of the reactants apart. It's negative where the step releases energy. The surface after was relaxed from this path's end, and may not be in its lowest form.", "eV": {"r²SCAN+rVV10": 0.26, "CCSD(T) on a cluster": 0.25, "HSE06-D3(BJ)": 0.28, "rev-vdW-DF2": 0.25, "RPBE": 0.05, "ωB97M-V": 0.25}, "agreement": "The slab's 4 methods with dispersion agree on the sign, and span 0.03 eV, or 12% of r²SCAN+rVV10's value. RPBE, without dispersion, has the same sign as r²SCAN+rVV10.", "zero_point_term_to_add_eV": {"r²SCAN+rVV10": 0.03}}, {"quantity": "reaction energy before anything leaves", "definition": "The energy of the path's end less that of the reactants apart.", "eV": {"r²SCAN+rVV10": 0.27, "CCSD(T) on a cluster": 0.12, "HSE06-D3(BJ)": 0.19, "rev-vdW-DF2": 0.28, "RPBE": 1.05, "ωB97M-V": 0.09}, "agreement": "The slab's 4 methods with dispersion agree on the sign, and span 0.19 eV, or 70% of r²SCAN+rVV10's value. RPBE, without dispersion, has the same sign as r²SCAN+rVV10.", "zero_point_term_to_add_eV": {"r²SCAN+rVV10": 0.06}}, {"quantity": "desorption energy of what leaves", "definition": "The energy of the products apart less that of the path's end. It includes the surface's relaxation afterwards, and no barrier to it was searched for.", "eV": {"r²SCAN+rVV10": -0.01, "CCSD(T) on a cluster": 0.13, "HSE06-D3(BJ)": 0.1, "rev-vdW-DF2": -0.03, "RPBE": -1.0, "ωB97M-V": 0.16}, "agreement": "The slab's 4 methods with dispersion lie on both sides of zero, and span 0.19 eV.", "zero_point_term_to_add_eV": {"r²SCAN+rVV10": -0.04}}], "rate_constants": {"about": "log₁₀ of rates in s⁻¹ over one saddle at one site, by harmonic transition-state theory. Each takes its method's energies, and r²SCAN+rVV10's quantum vibrations of the atoms that the zero-point terms cover, with those under 50 cm⁻¹ raised to that. The spread is that of the methods with dispersion. It isn't the whole error, since tunnelling, other paths, anharmonic motion and the other atoms' entropy are left out. None is given where a barrier is too low for the theory, or from a molecule that the method binds by under 3kT. They haven't been checked against measurements, and aren't rates of growth or etching.", "tables": [{"of": "From the gas over the saddle. It's for a free site and an ideal gas at 1 Torr, and holds while adsorbed molecules mostly desorb again. None is given where they would mostly fill the site.", "rates": [{"celsius": 400, "log10_per_second": {"r²SCAN+rVV10": -8.9, "CCSD(T) on a cluster": -9.9, "HSE06-D3(BJ)": -8.2, "rev-vdW-DF2": -8.1, "RPBE": -13.9, "ωB97M-V": -9.1}, "spread_in_decades": 1.8}, {"celsius": 600, "log10_per_second": {"r²SCAN+rVV10": -6.1, "CCSD(T) on a cluster": -6.8, "HSE06-D3(BJ)": -5.5, "rev-vdW-DF2": -5.5, "RPBE": -10.0, "ωB97M-V": -6.3}, "spread_in_decades": 1.3}, {"celsius": 800, "log10_per_second": {"r²SCAN+rVV10": -4.3, "CCSD(T) on a cluster": -4.9, "HSE06-D3(BJ)": -3.9, "rev-vdW-DF2": -3.8, "RPBE": -7.5, "ωB97M-V": -4.5}, "spread_in_decades": 1.1}, {"celsius": 1000, "log10_per_second": {"r²SCAN+rVV10": -3.1, "CCSD(T) on a cluster": -3.6, "HSE06-D3(BJ)": -2.7, "rev-vdW-DF2": -2.6, "RPBE": -5.7, "ωB97M-V": -3.2}, "spread_in_decades": 1.0}]}]}, "states": {"about": "All of these are r²SCAN+rVV10's, unless a key names another method. An atom's number is its place in the cell, and a bonded neighbour is any atom within about 1.3 times the sum of the covalent radii, which at a saddle can be a mere contact. Energies count from the surface before the step, with any arriving gas far away. An imaginary wavenumber is from DFT's curvature along a direction that the optimiser's model gave, so its size is a lower limit. Stiff vibrations are the harmonic ones above 1300 cm⁻¹, of the atoms around the reacting bonds alone. Bader's charges are left out where their basins were doubtful, and on a slab with covalent bonds between like atoms, where their signs can mislead. Löwdin's are on another scale, and are too positive by the electrons that their orbitals miss, as their mean shows. A slab's gap and edges are those of the whole thin slab at its k-points, surface states and underside included, so they aren't the material's own. Those points omit Γ, so they can overstate even the slab's gap, and serve only to compare states. Where a molecule has no bound empty level, its LUMO is a state of its box. The dipole is the whole cell's, and is positive where its positive end is on top.", "in_order": [{"state": "the surface before the step", "is": "a minimum", "lengths_Å": {"Si11–Cl159": 2.06}, "bonded_neighbours_Å": {"Si11": "Cl159 2.06, Si27 2.35, Si12 2.42, Ge23 2.39", "Cl159": "Si11 2.06"}, "loewdin_charges_e": {"Si11": 0.4, "Cl159": -0.19, "mean of all atoms": 0.04}, "gap_eV": {"r²SCAN+rVV10": 1.84, "HSE06-D3(BJ)": 2.31}, "band_edges_from_the_vacuum_eV": {"r²SCAN+rVV10": {"highest_filled": -6.37, "lowest_empty": -4.52}, "HSE06-D3(BJ)": {"highest_filled": -6.71, "lowest_empty": -4.4}}, "dipole_e_Å": -1.18}, {"state": "the arriving gas", "is": "a molecule of GeH₄", "lengths_Å": {"H162–Ge161": 1.52}, "stiff_vibrations_per_cm": [2165, 2175, 2176, 2176], "bonded_neighbours_Å": {"Ge161": "H162 1.52, H165 1.52, H164 1.52, H163 1.52", "H162": "Ge161 1.52"}, "loewdin_charges_e": {"Ge161": 0.39, "H162": -0.04, "mean of all atoms": 0.04}, "homo_lumo_gap_eV": {"r²SCAN+rVV10": 8.5, "HSE06-D3(BJ)": 8.66}}, {"state": "the path's start", "is": "a minimum", "energy_eV": -0.11, "lengths_Å": {"H162–Si11": 4.19, "Ge161–Cl159": 4.0, "H162–Ge161": 1.51, "Si11–Cl159": 2.06}, "stiff_vibrations_per_cm": [2157, 2166, 2168, 2209], "bonded_neighbours_Å": {"Si11": "Cl159 2.06, Si27 2.35, Si12 2.42, Ge23 2.39", "Cl159": "Si11 2.06", "Ge161": "H162 1.51, H165 1.52, H164 1.52, H163 1.52", "H162": "Ge161 1.51"}, "loewdin_charges_e": {"Si11": 0.4, "Cl159": -0.19, "Ge161": 0.37, "H162": -0.06, "mean of all atoms": 0.04}, "gap_eV": {"r²SCAN+rVV10": 1.84, "HSE06-D3(BJ)": 2.31}, "dipole_e_Å": -1.2}, {"state": "the saddle", "is": "a saddle", "energy_eV": 1.53, "lengths_Å": {"H162–Si11": 1.59, "Ge161–Cl159": 2.59, "H162–Ge161": 1.85, "Si11–Cl159": 2.44}, "angles_deg": {"Ge161–H162–Si11": 138, "Cl159–Si11–H162": 75, "H162–Ge161–Cl159": 68, "Si11–Cl159–Ge161": 79}, "imaginary_wavenumber_per_cm": 296, "stiff_vibrations_per_cm": [1701, 2124, 2171, 2216], "bonded_neighbours_Å": {"Si11": "H162 1.59, Si27 2.34, Si12 2.45, Ge23 2.39, Cl159 2.44", "Cl159": "Si11 2.44, Ge161 2.59", "Ge161": "H165 1.51, H164 1.52, H163 1.53, H162 1.85, Cl159 2.59", "H162": "Si11 1.59, Ge161 1.85"}, "loewdin_charges_e": {"Si11": 0.35, "Cl159": -0.34, "Ge161": 0.62, "H162": -0.11, "mean of all atoms": 0.04}, "gap_eV": {"r²SCAN+rVV10": 1.77, "HSE06-D3(BJ)": 2.24}, "dipole_e_Å": -0.75}, {"state": "the path's end", "is": "a minimum", "energy_eV": 0.27, "lengths_Å": {"H162–Si11": 1.48, "Ge161–Cl159": 2.18, "H162–Ge161": 2.92, "Si11–Cl159": 3.37}, "stiff_vibrations_per_cm": [2175, 2199, 2200, 2210], "bonded_neighbours_Å": {"Si11": "H162 1.48, Si27 2.35, Si12 2.38, Ge23 2.39", "Cl159": "Ge161 2.18", "Ge161": "H165 1.52, H164 1.52, H163 1.52, Cl159 2.18", "H162": "Si11 1.48"}, "loewdin_charges_e": {"Si11": 0.2, "Cl159": -0.27, "Ge161": 0.61, "H162": -0.05, "mean of all atoms": 0.04}, "gap_eV": {"r²SCAN+rVV10": 1.85, "HSE06-D3(BJ)": 2.32}, "dipole_e_Å": -0.75}, {"state": "the surface after the step", "is": "a minimum", "lengths_Å": {"H162–Si11": 1.49}, "stiff_vibrations_per_cm": [2192], "bonded_neighbours_Å": {"Si11": "H162 1.49, Si27 2.35, Si12 2.41, Ge23 2.39", "H162": "Si11 1.49"}, "loewdin_charges_e": {"Si11": 0.18, "H162": -0.02, "mean of all atoms": 0.04}, "gap_eV": {"r²SCAN+rVV10": 1.85, "HSE06-D3(BJ)": 2.31}, "band_edges_from_the_vacuum_eV": {"r²SCAN+rVV10": {"highest_filled": -6.33, "lowest_empty": -4.49}, "HSE06-D3(BJ)": {"highest_filled": -6.67, "lowest_empty": -4.35}}, "dipole_e_Å": -1.13}, {"state": "the leaving gas", "is": "a molecule of GeH₃Cl", "lengths_Å": {"Ge161–Cl159": 2.15}, "stiff_vibrations_per_cm": [2168, 2183, 2184], "bonded_neighbours_Å": {"Cl159": "Ge161 2.15", "Ge161": "H163 1.52, H164 1.52, H165 1.52, Cl159 2.15"}, "loewdin_charges_e": {"Cl159": -0.29, "Ge161": 0.65, "mean of all atoms": 0.05}, "homo_lumo_gap_eV": {"r²SCAN+rVV10": 6.65, "HSE06-D3(BJ)": 7.32}}]}, "structures": {"about": "Positions in Å of the reacting groups and the atoms that hold them, with the vacuum along +z. The slab is periodic in its plane, so two bonded atoms may be printed a cell apart. The minima and saddles are r²SCAN+rVV10's.", "the path's start": "Si11 8.42 7.72 15.01; Si12 10.83 7.69 14.99; Ge23 7.76 5.77 13.79; Si27 7.78 9.62 13.77; Cl159 7.71 7.70 16.94; Ge161 9.56 9.51 19.99; H162 9.69 9.67 18.49; H163 10.69 10.26 20.68; H164 8.22 10.05 20.46; H165 9.65 8.03 20.35", "the saddle": "Si11 8.36 7.74 15.01; Si12 10.81 7.68 14.94; Ge23 7.79 5.77 13.78; Si27 7.81 9.62 13.73; Cl159 6.11 7.74 15.95; Ge161 7.53 8.05 18.09; H162 8.58 7.94 16.57; H163 8.76 8.85 18.53; H164 6.27 8.75 18.55; H165 7.62 6.57 18.39", "the path's end": "Si11 8.49 7.69 15.02; Si12 10.87 7.68 14.95; Ge23 7.78 5.77 13.79; Si27 7.81 9.61 13.85; Cl159 5.84 9.27 16.39; Ge161 6.24 8.62 18.43; H162 8.14 7.59 16.46; H163 7.61 9.19 18.76; H164 5.12 9.22 19.26; H165 6.22 7.10 18.39"}, "run_times": ["relaxations with the learned potential PET-MAD and D3(BJ) (160 atoms): 27 s on 8 vCPUs (AMD EPYC).", "search for the step's paths with the learned potential PET-MAD and D3(BJ) (165 atoms): 3,163 s on 16 vCPUs (AMD EPYC).", "r²SCAN+rVV10 relaxation in our DFT code, with the learned potential PET-MAD choosing the steps, 3 runs (160 to 165 atoms): 87 to 105 s each on 16 vCPUs (AMD EPYC).", "r²SCAN+rVV10 single point in our DFT code, with a search for lower electronic states, 6 runs (160 to 165 atoms): 152 to 200 s each on 16 vCPUs (AMD EPYC).", "r²SCAN+rVV10 relaxation of a molecule in our DFT code, with the learned potential PET-MAD choosing the steps, 2 runs (5 atoms): 18 to 34 s each on 8 vCPUs (AMD EPYC).", "r²SCAN+rVV10 single point of a molecule in our DFT code, with a search for lower electronic states, 2 runs (5 atoms): 19 to 37 s each on 8 vCPUs (AMD EPYC).", "r²SCAN+rVV10 search for saddles and their ends in our DFT code, with the learned potential PET-MAD choosing the steps (165 atoms): 1,137 s on 16 vCPUs (AMD EPYC).", "rev-vdW-DF2 single point of a molecule in our DFT code, with a search for lower electronic states, 2 runs (5 atoms): 11 to 28 s each on 8 vCPUs (AMD EPYC).", "RPBE single point of a molecule in our DFT code, with a search for lower electronic states, 2 runs (5 atoms): 6 to 13 s each on 8 vCPUs (AMD EPYC).", "HSE06-D3(BJ) single point of a molecule in our DFT code, with a search for lower electronic states, 2 runs (5 atoms): 16 to 25 s each on 8 vCPUs (AMD EPYC).", "ωB97M-V single point of a molecule in our DFT code, with a search for lower electronic states, 2 runs (5 atoms): 36 to 70 s each on 8 vCPUs (AMD EPYC).", "rev-vdW-DF2 single point in our DFT code, with a search for lower electronic states (160 atoms): 125 s on 16 vCPUs (AMD EPYC).", "RPBE single point in our DFT code, with a search for lower electronic states (160 atoms): 86 s on 16 vCPUs (Intel Xeon).", "HSE06-D3(BJ) single point in our DFT code, with a search for lower electronic states (160 atoms): 23 s on one H200.", "ωB97M-V single point in our DFT code, with a search for lower electronic states (160 atoms): 71 s on one H200.", "rev-vdW-DF2 single points on 4 structures in our DFT code, with a search for lower electronic states (165 atoms): 615 s on 16 vCPUs (AMD EPYC).", "RPBE single points on 4 structures in our DFT code, with a search for lower electronic states (165 atoms): 419 s on 16 vCPUs (AMD EPYC).", "HSE06-D3(BJ) single points on 4 structures in our DFT code, with a search for lower electronic states (165 atoms): 87 s on one H200.", "ωB97M-V single points on 4 structures in our DFT code, with a search for lower electronic states (165 atoms): 288 s on one H200.", "r²SCAN+rVV10 force constants by finite differences in our DFT code, 5 runs (160 to 165 atoms): 587 to 1,482 s each on 16 vCPUs (AMD EPYC).", "r²SCAN+rVV10 force constants by finite differences in our DFT code, 2 runs (5 atoms): 53 to 102 s each on 8 vCPUs (AMD EPYC).", "single points of a molecule or a capped cluster in HSE06-D3(BJ), ωB97M-V, r²SCAN+rVV10, in a triple-zeta basis, in our DFT code, 7 runs (5 to 19 atoms): 4 to 25 s each on 8 vCPUs (AMD EPYC).", "CCSD(T) of a molecule or a capped cluster in a triple-zeta basis, with MP2 in a quadruple-zeta one, in our DFT code, 4 runs (14 to 19 atoms): 43 to 88 s each on 16 vCPUs (AMD EPYC).", "CCSD(T) of a molecule or a capped cluster in a triple-zeta basis, with MP2 in a quadruple-zeta one, in our DFT code, 3 runs (5 to 14 atoms): 5 to 40 s each on 8 vCPUs (AMD EPYC)."]}